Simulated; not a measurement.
{"formula": "CaCu3Ni4O12", "space_group": "Im-3", "property": "optical response and colour of a metal", "method": {"name": "r²SCAN+U (U = 3 eV on Cu and 2.4 eV on Ni)", "program": "dft", "known_error": "In our tests on 21 metals, its reflectance near 633 nm missed the measured one by 4 percentage points in the median, but by 19 to 28 in copper, TiN and AuAl₂, and in an earlier test by 38 in VN."}, "notes": ["The spectrum is that of independent particles, without local fields or spin–orbit coupling. The free electrons' damping isn't calculated, but taken as 0.1 eV. The transitions between bands are smeared by 0.1 eV, and their lifetimes, which would smooth peaks and dips, are left out.", "A reflectance is a flat surface's at normal incidence, and the colour is that of its mirror reflection in daylight. They and ε are means over polarisations. The film is free-standing and has that mean ε, and the sunlight is AM1.5G. The sphere is far smaller than the wavelength, and a value for a range is a mean over photon energy. The dip is the lowest clear local minimum from 390 to 750 nm, and its place is only rough.", "These are the figures of the magnetic order that is given, and can change much with that order. The plasma energy and colour can be far off if the moments are false.", "The lowest plasmon is taken as the first energy at which ε₁ rises through zero with an ε₂ under 2, or under 5 if that zero is sharp.", "The remaining notes are on the crystal's structure and ground state.", "r²SCAN+U can choose the wrong magnetic order, or give one to a crystal that really has none."], "caution": "The crystal's structure or ground state is in some doubt; see the notes after the results.", "values": {"unscreened_plasma_energy_of_free_electrons_eV": 2.68, "lowest_plasmon_eV": null, "interband_onset_eV": null, "reflectance_percent": {"450 nm": 36, "550 nm": 29, "633 nm": 36, "650 nm": 37}, "permittivity_at_633_nm": {"ε1": 1.3, "ε2": 8.1}, "dip_in_reflectance": {"wavelength_nm": 520, "reflectance_percent": 26}, "interband_ε2": {"0.5 eV": 20, "0.75 eV": 21, "1 eV": 19, "1.25 eV": 11, "1.5 eV": 9.5, "2 eV": 7.7, "3 eV": 6.4, "5 eV": 3.7}, "colour_CIELAB": {"L*": 62, "a*": 10, "b*": -5, "C*": 12}, "sunlight_absorbed_by_an_opaque_piece_percent": 59, "daylight_through_a_10_nm_film_percent": 52, "absorption_of_a_small_sphere_in_water_um2_per_um3": {"400 to 700 nm": 21, "700 to 1350 nm": 11}, "mean_interband_ε2_from_800_to_2500_nm": 16}, "structure": {"cell": {"a": 7.163}, "sites": [["Ca", "2a", 0, 0, 0], ["Cu", "6b", 0, 0.5, 0.5], ["Ni", "8c", 0.25, 0.25, 0.25], ["O", "24g", 0, 0.1747, 0.3098]], "relaxed_in": "r²SCAN+U (U = 3 eV on Cu and 2.4 eV on Ni)", "starting_structure": "a calculated one from the Materials Project"}, "ground_state": {"method": "r²SCAN+U", "program": "dft", "energy_above_hull_meV_per_atom": 54, "magnetic_order": "ferromagnetic"}, "notes_on_the_results": {"notes": ["The mean ε₁ first rises through zero at 0.72 eV, but with an ε₂ of 22 that is too damped to count as a plasmon. The mean ε has no plasmon up to 24 eV.", "Up to 8 eV, the mean ε₂ of the transitions between bands has local peaks of 9.0 at 2.7 eV and 10 at 3.7 eV. It is already over 1 at 0.3 eV, the lowest energy that is looked at, so no onset is given.", "Between 0.5 and 5 eV, a small sphere of it in water absorbs with its most prominent peak at 3.02 eV, where its cross-section for each volume is 33 μm² per μm³ and ε is 1.2 + 6.3i. By 5 eV that cross-section has risen further, to 84. The sphere's plasmon needs ε₁ near −3.5 and a small ε₂.", "The remaining notes are on the crystal's structure and ground state.", "The crystal comes out as a metal with its U, which suits insulators: a U favours moments, and an order of charges or orbitals that would open a gap can be missed."]}, "run_times": {"this_property": ["r²SCAN+U single point with independent-particle optics (20 atoms, 8×8×8 k-mesh, 198 bands, k·p interpolation between the k-points, spin-polarised): 71 s on 16 vCPUs (AMD EPYC)."]}}